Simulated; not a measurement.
{"formula": "CaIrO3", "space_group": "Cmcm", "property": "the thermal expansion, the Grüneisen parameter, and the volume and bulk modulus when warm", "method": {"name": "quasi-harmonic phonons, starting from the crystal as relaxed in r²SCAN", "program": "The DFT code; the learned potential PET-OMat", "settings": {"functional": "r2SCAN", "axes": false}, "run_in": "r²SCAN", "by_quantity": ["bulk modulus: r²SCAN, Reuss's bound at 300 K", "Grüneisen parameter: r²SCAN, quasi-harmonic to first order, at 300 K", "heat capacity: r²SCAN, quasi-harmonic to first order, at constant pressure, with the electrons' part, if any, at 300 K", "linear thermal expansion: r²SCAN, quasi-harmonic to first order, at 300 K; a mean over directions", "mean linear thermal expansion: r²SCAN, quasi-harmonic to first order; a mean over directions"], "in_general": "Phonons at a few wavevectors are calculated with the crystal pulled and pushed, after relaxing it in the chosen functional. Grüneisen's relation gives the expansion, at the volume of 0 K. Further anharmonicity and magnetic disorder are left out. For 50 simple crystals at 300 K, PBEsol and r²SCAN were typically 5–10% off measurement, and one time in ten a quarter off (Adachi, 2009; Corruccini and Gniewek, 1961; others). The DFT code gives the forces and stresses. Our own scripts take the compliance and the phonons by finite differences, and sum over the modes. Learned potentials, on structures that they relaxed, usually guide the choice of wavevectors and swelling.", "caveats": ["Learned potentials only chose its wavevectors and screened its stability.", "The ground state's runs didn't search the filling of the open d or f shell, so a state of lower energy, perhaps with a gap, may have been missed.", "This first-order formula was chosen here over the full quasi-harmonic one because it matched measured expansions better, and this crystal may have been among those compared."]}, "notes": ["Thermal expansion, quasi-harmonic to first order, in the DFT code with r²SCAN. The phonons are frozen waves at 2 special wavevectors, in supercells of up to 40 atoms, with the crystal pulled and pushed by up to 0.8%. The wavevectors were chosen by the learned potential PET-OMat, which gives 8.8 × 10⁻⁶/K for the mean coefficient, on a structure that the potential relaxed and DFT didn't. In our tests such a set typically missed a denser one's mean coefficient by 1%, and one time in ten by 4%."], "caution": "Some of these results are doubtful; see the notes after them.", "values": {"mean_linear_thermal_expansion_at_300_K_by_r²SCAN_in_10⁻⁶/K": 8.0, "mean_linear_thermal_expansion_from_300_to_1000_K_by_r²SCAN_in_10⁻⁶/K": 9.3, "mean_Grüneisen_parameter_at_300_K_by_r²SCAN": 1.43, "thermal_pressure_coefficient_at_300_K_by_r²SCAN_in_MPa/K": 4.1, "Reuss_bulk_modulus_at_300_K_by_r²SCAN_in_GPa": "169.0 (and 176.8 at 0 K without vibrations)", "heat_capacity_at_constant_pressure_at_300_K_by_r²SCAN_in_J/(K·mol_of_atoms)": 19.8, "volume_at_300_K_with_vibrations_by_r²SCAN_in_Å³_per_atom": "11.42 (and 11.30 without them)", "mean_linear_thermal_expansion_at_300_K_in_the_full_quasi-harmonic_approximation_by_r²SCAN_in_10⁻⁶/K": 8.2, "share_of_the_positive_part_of_the_expansion_at_300_K_that_modes_with_a_negative_Grüneisen_parameter_cancel_by_r²SCAN_in_%": 0}, "structure": {"cell": {"a": 3.17, "b": 9.778, "c": 7.288}, "sites": [["Ca", "4c", 0, 0.2483, 0.25], ["Ir", "4a", 0, 0, 0], ["O", "4c", 0, 0.9217, 0.25], ["O", "8f", 0, 0.3745, 0.5506]], "relaxed_in": "r²SCAN", "starting_structure": "a measured one from the Crystallography Open Database"}, "notes_on_the_results": {"notes": ["At 300 K the mean linear coefficient is 8.0 × 10⁻⁶/K. The mean coefficient is 3.3 at 100 K, 6.4 at 200 K, 8.8 at 400 K, 9.2 at 500 K, 9.6 at 700 K, 9.8 at 1000 K and 9.9 at 1300 K, and averages 9.3 from 300 to 1000 K. The modes and the stiffness are kept as at 0 K, so a real crystal's coefficient usually rises further when hot.", "At 300 K the coefficient is the mean Grüneisen parameter, 1.43, times the heat capacity, 2.86 J/(K cm³), over three times the bulk modulus, 171.8 GPa by Reuss's bound, all at the volume that zero-point motion gives at 0 K. The first two multiply to the thermal pressure coefficient, by which the pressure rises at fixed volume: 4.10 MPa/K. The full quasi-harmonic approximation, which lets the crystal soften as it swells and here, as a simplification, takes each frequency as a straight line in the strain, gives 8.2 × 10⁻⁶/K, which is no surer.", "The lowest third of the modes, at 154 cm⁻¹ on average and with 46% of their kinetic energy on Ca, have a Grüneisen parameter of 1.78, and add 4.0 × 10⁻⁶/K to the mean coefficient. For the middle third (351 cm⁻¹ on average, 75% on O, which may mix unlike modes) those are 1.08 and 2.0, and for the highest (537 cm⁻¹, 96% on O) 1.43 and 2.0. In our test, a finer set of wavevectors typically moved such a parameter by under 0.1, but by up to 0.4, and a frequency by up to 6%. No mode at these wavevectors has a negative Grüneisen parameter.", "Zero-point motion changes the static crystal's volume by +0.73%, and warming to 300 K by a further +0.40%, which makes 11.42 Å³ per atom. That takes the bulk modulus from the static crystal's 176.8 GPa to 169.0. The heat capacity at 300 K is 19.6 J/(K·mol of atoms) at constant volume, and 19.8 at constant pressure. Of each, 0.2 is the electrons'.", "The calculated modes' frequencies follow, in cm⁻¹ at the volume of 0 K, with each one's Grüneisen parameter under an even pressure in brackets. At q = (0, 0, 1/2), which stands for 50.0% of the zone: 58 (1.01), 59 (1.09), 69 (1.50), 69 (1.54), 134 (1.49), 136 (1.39), 160 (2.34), 164 (2.35), 197 (2.60), 200 (2.57), 241 (2.25), 242 (2.27), 298 (1.13), 299 (1.07), 331 (1.15), 349 (1.03), 370 (0.75), 371 (0.70), 458 (1.08), 470 (1.03), 483 (1.18), 483 (1.20), 492 (2.05), 495 (1.95), 509 (1.62), 510 (1.62), 560 (0.98), 563 (0.97), 643 (1.67), 658 (1.71). At q = (1/2, 1/2, 1/2), which stands for 50.0% of the zone: 154 (0.52), 157 (0.52), 162 (2.99), 163 (2.78), 166 (1.79), 167 (1.56), 189 (1.54), 190 (1.63), 260 (1.06), 265 (1.21), 266 (1.08), 273 (0.87), 311 (1.27), 313 (1.30), 363 (1.08), 374 (1.11), 395 (1.01), 397 (1.05), 443 (1.14), 447 (1.19), 447 (1.22), 454 (1.17), 479 (1.72), 480 (1.72), 532 (1.07), 537 (0.99), 544 (1.43), 554 (1.40), 647 (1.62), 647 (1.73). Here q is in the reciprocal axes of the conventional cell.", "In DFT the crystal is stable at the wavevectors that were calculated, near the volume that zero-point motion gives it, and hasn't been tested elsewhere. The electrons are smeared by 0.25 eV, which can hide an instability that comes from states near the Fermi level. The crystal is stable throughout the zone in the learned potential PET-OMat, on a structure that the potential relaxed and DFT didn't. Left out are defects, melting and other changes of phase, and any anharmonicity beyond the modes' shift with strain. The spins keep their order at 0 K, so what its loss does to the volume, which makes Invar and other magnets shrink, is left out too."], "on_the_method": {"caveats": ["The wavevectors were chosen by the learned potential PET-OMat, which gives 8.8 × 10⁻⁶/K for the mean coefficient, on a structure that the potential relaxed and DFT didn't. In our tests such a set typically missed a denser one's mean coefficient by 1%, and one time in ten by 4%.", "For the middle third (351 cm⁻¹ on average, 75% on O, which may mix unlike modes) those are 1.08 and 2.0, and for the highest (537 cm⁻¹, 96% on O) 1.43 and 2.0. In our test, a finer set of wavevectors typically moved such a parameter by under 0.1, but by up to 0.4, and a frequency by up to 6%."]}}, "run_times": {"this_calculation": ["The learned potential PET-OMat, relaxation, and quasi-harmonic phonons in supercells (10-atom unit cell): 49 s on 4 vCPUs (Intel Xeon).", "r²SCAN single point, 78 runs (spin-polarised): from 21 s to 2.0 min (both of those: 20 atoms, 300 k-points) on 16 vCPUs, summing to 59 min.", "Together these used 16 vCPU-hours."]}}